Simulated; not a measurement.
{"series": "HF splitting across the bonds of amorphous ZnSnO₃", "what_changes": "the bond", "about": "These values are gathered from the members' own records, and the series may have further members that aren't given here. A pair of members is compared in the methods that have both. The methods disagree on it if two put it in opposite orders, each by more than any stated margin, and it's otherwise too close to tell if one is within that margin. Signs are counted likewise. A percentage is null where the mean size is within the margin. Agreement between methods doesn't show that they're right.", "quantities": [{"quantity": "the lowest energy of reaction, in eV", "methods_and_checks": ["Plane-wave PAW DFT in VASP 6.6.1, at Γ, in periodic amorphous cells with no surface, which a learned potential quenched or annealed and DFT relaxed. The learned potential PET-MAD searched the bonds, and r²SCAN+rVV10 repeated a few. The other methods are single points at its structures. A molecule H–Y splits across a bond M–X, to give M–Y and X–H. It reacts, with no second one to help it, and energies have no zero-point term. A top is a path's highest saddle, and its barrier counts from the lowest minimum found before it, inside the film. A lowest value is among the few bonds that DFT repeated, and a typical one is a mean over about three near the potential's median. Energies over the free gas include the strain of making room in a cell of fixed volume, which a surface would spare, and which can outweigh the bonds' own energies in a dense film or for a large molecule. At a metal, Y usually ends among several cations, of which M is only one and needn't be the nearest, so a film's different bonds can give much the same products. In a silicate X may have no second Si, so that the reaction there cuts no bridge between two Si. These reactions missed our thin check against measurements: the lowest energies of reaction were about 1.1 eV (530%) too low, the measured ones lay between our lowest and typical ones, and one of three orders was wrong. In small molecules all four functionals put such tops about 0.2 eV (15%) under CCSD(T)'s, so their agreement doesn't bound the error. A typical value is also unsure by about 0.2 eV (11 to 27%), from the choice of bonds. In films with a metal, a harder search moved values by up to 0.4 eV (about half their size), and a large molecule's typical ones by far more."], "members": [{"member": "Sn–O", "note": "M and X stay bonded.", "r²SCAN+rVV10": -1.05, "r²SCAN": -0.83, "rev-vdW-DF2": -0.7, "PBE0-D3(BJ)": -0.89}, {"member": "Zn–O", "note": "M and X stay bonded. With the gas taken from the path's start, the film relaxes to a form 0.23 eV over its first, so energies over the bare film may be too high by as much.", "r²SCAN+rVV10": -1.72, "r²SCAN": -1.52, "rev-vdW-DF2": -1.21, "PBE0-D3(BJ)": -1.65}], "agreement": {"margin": 0.1, "all methods": {"on_each_member's_sign": {"agree": 2, "disagree": 0}, "on_each_pair's_order": {"agree": 1, "disagree": 0}}, "r²SCAN against r²SCAN+rVV10": {"on_each_member's_sign": {"agree": 2, "disagree": 0}, "on_each_pair's_order": {"agree": 1, "disagree": 0}, "mean_difference": 0.21, "mean_absolute_difference_as_percent_of_the_mean_size": 15.2, "mean_absolute_difference_in_changes_between_members_as_percent_of_their_mean_size": 3.0}, "rev-vdW-DF2 against r²SCAN+rVV10": {"on_each_member's_sign": {"agree": 2, "disagree": 0}, "on_each_pair's_order": {"agree": 1, "disagree": 0}, "mean_difference": 0.43, "mean_absolute_difference_as_percent_of_the_mean_size": 31.0, "mean_absolute_difference_in_changes_between_members_as_percent_of_their_mean_size": 23.9}, "PBE0-D3(BJ) against r²SCAN+rVV10": {"on_each_member's_sign": {"agree": 2, "disagree": 0}, "on_each_pair's_order": {"agree": 1, "disagree": 0}, "mean_difference": 0.115, "mean_absolute_difference_as_percent_of_the_mean_size": 8.3, "mean_absolute_difference_in_changes_between_members_as_percent_of_their_mean_size": 13.4}}}, {"quantity": "a typical energy of reaction, in eV", "methods_and_checks": ["Plane-wave PAW DFT in VASP 6.6.1, at Γ, in periodic amorphous cells with no surface, which a learned potential quenched or annealed and DFT relaxed. The learned potential PET-MAD searched the bonds, and r²SCAN+rVV10 repeated a few. The other methods are single points at its structures. A molecule H–Y splits across a bond M–X, to give M–Y and X–H. It reacts, with no second one to help it, and energies have no zero-point term. A top is a path's highest saddle, and its barrier counts from the lowest minimum found before it, inside the film. A lowest value is among the few bonds that DFT repeated, and a typical one is a mean over about three near the potential's median. Energies over the free gas include the strain of making room in a cell of fixed volume, which a surface would spare, and which can outweigh the bonds' own energies in a dense film or for a large molecule. At a metal, Y usually ends among several cations, of which M is only one and needn't be the nearest, so a film's different bonds can give much the same products. In a silicate X may have no second Si, so that the reaction there cuts no bridge between two Si. These reactions missed our thin check against measurements: the lowest energies of reaction were about 1.1 eV (530%) too low, the measured ones lay between our lowest and typical ones, and one of three orders was wrong. In small molecules all four functionals put such tops about 0.2 eV (15%) under CCSD(T)'s, so their agreement doesn't bound the error. A typical value is also unsure by about 0.2 eV (11 to 27%), from the choice of bonds. In films with a metal, a harder search moved values by up to 0.4 eV (about half their size), and a large molecule's typical ones by far more."], "members": [{"member": "Sn–O", "note": "It's over 3 bonds. The potential found a path of this reaction's own at only 6 of 16 random bonds. M and X stay bonded at 3 of them. A doubt at one of them: With the gas taken from the path's start, the film relaxes to a form 0.84 eV over its first, so energies over the bare film may be too high by as much. A doubt at one of them: With the gas taken from the path's start, the film relaxes to a form 0.62 eV over its first, so energies over the bare film may be too high by as much. A doubt at one of them: With the gas taken from the path's start, the film relaxes to a form 1.37 eV over its first, so energies over the bare film may be too high by as much.", "r²SCAN+rVV10": -0.44, "r²SCAN": -0.21, "rev-vdW-DF2": -0.12, "PBE0-D3(BJ)": -0.11}, {"member": "Zn–O", "note": "It's over 3 bonds. The potential found a path of this reaction's own at only 10 of 16 random bonds. M and X stay bonded at 2 of them. A doubt at one of them: With the gas taken from the path's start, the film relaxes to a form 0.21 eV over its first, so energies over the bare film may be too high by as much.", "r²SCAN+rVV10": -0.15, "r²SCAN": 0.06, "rev-vdW-DF2": 0.28, "PBE0-D3(BJ)": 0.03}], "agreement": {"margin": 0.1, "all methods": {"on_each_member's_sign": {"agree": 1, "disagree": 1}, "on_each_pair's_order": {"agree": 1, "disagree": 0}}, "r²SCAN against r²SCAN+rVV10": {"on_each_member's_sign": {"agree": 1, "disagree": 0, "too_close_to_tell": 1}, "on_each_pair's_order": {"agree": 1, "disagree": 0}, "mean_difference": 0.22, "mean_absolute_difference_as_percent_of_the_mean_size": 74.6, "mean_absolute_difference_in_changes_between_members_as_percent_of_their_mean_size": 6.9}, "rev-vdW-DF2 against r²SCAN+rVV10": {"on_each_member's_sign": {"agree": 1, "disagree": 1}, "on_each_pair's_order": {"agree": 1, "disagree": 0}, "mean_difference": 0.375, "mean_absolute_difference_as_percent_of_the_mean_size": 127.1, "mean_absolute_difference_in_changes_between_members_as_percent_of_their_mean_size": 37.9}, "PBE0-D3(BJ) against r²SCAN+rVV10": {"on_each_member's_sign": {"agree": 1, "disagree": 0, "too_close_to_tell": 1}, "on_each_pair's_order": {"agree": 1, "disagree": 0}, "mean_difference": 0.255, "mean_absolute_difference_as_percent_of_the_mean_size": 86.4, "mean_absolute_difference_in_changes_between_members_as_percent_of_their_mean_size": 51.7}}}]}